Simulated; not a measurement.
{"formula": "Mn2FeO4", "space_group": "C2/c", "property": "electric field gradients and quadrupole couplings", "method": {"name": "r²SCAN+U (U = 1.7 eV on Mn and 2.5 eV on Fe)", "program": "dft", "known_error": "In our tests on 74 crystals, none a known magnet or with a U, 83 quadrupole couplings lay typically 10% from the measured ones, but small ones can be far off, and in four salts with nearly degenerate d orbitals Fe's Mössbauer splittings were mostly 1.6 to 3 times too large."}, "notes": ["The gradients are for atoms at rest. Vzz is the tensor's principal value of largest size. A coupling is the size of eQVzz/h, for the isotope's tabulated quadrupole moment Q (Stone, IAEA, INDC(NDS)-0833, 2021). A site's number counts its element's sites in the structure's order.", "The gradients are those of the magnetic state, whose order, uneven filling of the orbitals or slight distortion can give a site a gradient or an asymmetry that the structure's symmetry forbids. Where it makes a site's atoms differ, the largest is given. An NQR line leaves out the hyperfine field of that order, which would split it.", "The remaining notes are on the crystal's structure and ground state.", "In our tests on oxides, the gap in r²SCAN with a U missed measured ones by 0.5 eV on average, and was about as often too wide as too narrow.", "r²SCAN+U can choose the wrong magnetic order, or give one to a crystal that really has none.", "With a U, an order of the d orbitals can distort a crystal far more than it really does."], "caution": "Some of these results are doubtful; see the notes after them.", "structure": {"cell": {"a": 8.391, "b": 8.356, "c": 6.07, "beta": 132.62}, "sites": [["Mn", "4c", 0.25, 0.25, 0], ["Mn", "4e", 0, 0.3821, 0.25], ["Fe", "4a", 0, 0, 0], ["O", "8f", 0.0192, 0.2384, 0.0004], ["O", "8f", 0.2251, 0.0161, 0.9638]], "relaxed_in": "r²SCAN+U (U = 1.7 eV on Mn and 2.5 eV on Fe)", "starting_structure": "a calculated one from the Materials Project"}, "values": {"sites": {"Mn1": {"Vzz_1e21_V_per_m2": 2.22, "asymmetry": 0.5, "Vzz_axis": "at 70° to its shortest bond (to O)", "isotope": "55Mn", "quadrupole_coupling_size_MHz": 17.7, "highest_NQR_line_MHz": 5.09}, "Mn2": {"Vzz_1e21_V_per_m2": -0.53, "asymmetry": 0.17, "Vzz_axis": "at 40° to its shortest bond (to O)", "isotope": "55Mn", "quadrupole_coupling_size_MHz": 4.21, "highest_NQR_line_MHz": 1.26}, "Fe": {"Vzz_1e21_V_per_m2": -4.62, "asymmetry": 0.35}, "O1": {"Vzz_1e21_V_per_m2": 3.0, "asymmetry": 0.68, "isotope": "17O", "quadrupole_coupling_size_MHz": 1.86, "highest_NQR_line_MHz": 0.518}, "O2": {"Vzz_1e21_V_per_m2": 1.75, "asymmetry": 1.0, "isotope": "17O", "quadrupole_coupling_size_MHz": 1.08, "highest_NQR_line_MHz": 0.287}}}, "ground_state": {"method": "r²SCAN+U", "program": "dft", "energy_above_hull_meV_per_atom": 8, "magnetic_order": "ferrimagnetic", "kind_of_order_is_decided_in_this_method": false}, "notes_on_the_results": {"notes": ["By Löwdin's projections, Mn1's d orbitals hold 5.04 electrons, and dxy + dx²−y² − (dxz + dyz)/2 − dz² is +0.19, with z along the axis of Vzz; Mn2's d orbitals hold 5.21 electrons, and dxy + dx²−y² − (dxz + dyz)/2 − dz² is −0.01, with z along the axis of Vzz. These counts move charge from anions to cations, so they compare only between sites with like neighbours, and to about 0.03 electron. A positive imbalance makes Vzz more positive, but uneven p orbitals, which aren't counted, often outweigh it.", "Where the asymmetry is near 1, Vzz's sign and axis say little.", "The remaining notes are on the crystal's structure and ground state.", "The electrons with a U may settle in several states, and this is the lowest that a search found in this cell.", "Another order lies too close to the ground state for the kind of order to be decided.", "The search for its ground state included starts in which octahedra of Mn had been given a Jahn–Teller distortion, and the lowest state came from those. Other distortions weren't searched for, so the crystal may be unstable against one.", "Its competing phases had fewer starts in their searches, so one with Mn may have a lower state too, which would raise the energy above the hull."]}, "run_times": {"this_property": ["r²SCAN+U single point with electric field gradients (14 atoms, 245 k-points, spin-polarised): 52 s on 16 vCPUs (Intel Xeon).", "r²SCAN+U single point (14 atoms, 245 k-points, spin-polarised): 35 s on 16 vCPUs (Intel Xeon).", "Together these used 23 vCPU-minutes."]}}